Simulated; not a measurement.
{"formula": "C20H20N2NiO10", "space_group": "P-1", "property": "effective masses", "method": {"name": "r²SCAN+rVV10 without spin–orbit coupling or phonons, as the bare bands' conductivity masses, averaged over each edge's carriers at 300 K", "program": "The DFT code and BoltzTraP2 26.3.1"}, "notes": ["A carrier's mass is the harmonic mean over directions.", "The distance to the next band is the least at one k-point, among the states within 0.1 eV of the edge.", "A density-of-states mass is that of one band with both spins which would hold as many carriers.", "The moments are held in their order, which a real crystal may have lost at 300 K. Another order, even of nearly the same energy, can halve or double a heavy mass.", "Coordinates of k are in the reciprocal axes of the conventional cell.", "The remaining notes are on the crystal's structure and ground state.", "Without a U, the gap in r²SCAN+rVV10 of a compound with moments on an open d shell can be several times too narrow.", "r²SCAN+rVV10 can choose the wrong magnetic order, or give one to a crystal that really has none."], "caution": "Some of these results are doubtful; see the notes after them.", "structure": {"cell": {"a": 7.017, "b": 8.394, "c": 9.081, "alpha": 108.56, "beta": 109.68, "gamma": 91.56}, "sites": [["N", "2i", 0.2154, 0.4936, 0.3347], ["H", "2i", 0.0728, 0.2765, 0.9461], ["H", "2i", 0.1525, 0.9021, 0.4556], ["H", "2i", 0.2094, 0.3976, 0.2291], ["H", "2i", 0.2551, 0.1686, 0.9608], ["H", "2i", 0.2354, 0.8477, 0.1784], ["H", "2i", 0.3081, 0.2033, 0.3725], ["H", "2i", 0.3149, 0.653, 0.8867], ["H", "2i", 0.3975, 0.9662, 0.1566], ["H", "2i", 0.3964, 0.1479, 0.637], ["H", "2i", 0.3974, 0.3708, 0.8928], ["Ni", "1a", 0, 0, 0], ["C", "2i", 0.1764, 0.6462, 0.3191], ["C", "2i", 0.1849, 0.7803, 0.4674], ["C", "2i", 0.2182, 0.8915, 0.7654], ["C", "2i", 0.227, 0.7535, 0.6148], ["C", "2i", 0.265, 0.4614, 0.4809], ["C", "2i", 0.269, 0.5913, 0.6266], ["C", "2i", 0.3119, 0.3016, 0.4851], ["C", "2i", 0.3166, 0.5554, 0.7752], ["C", "2i", 0.3594, 0.2712, 0.6327], ["C", "2i", 0.3609, 0.3974, 0.7781], ["O", "2i", 0.0717, 0.8605, 0.807], ["O", "2i", 0.1376, 0.6627, 0.1793], ["O", "2i", 0.1632, 0.2219, 0.0186], ["O", "2i", 0.2622, 0.958, 0.1659], ["O", "2i", 0.3497, 0.0236, 0.8358]], "relaxed_in": "r²SCAN+rVV10", "starting_structure": "a measured one from the Crystallography Open Database"}, "values": {"electron_mass_mₑ": 5.9, "electron_masses_by_direction_mₑ": {"at 10° from a": 2.7, "at 17° from the normal to the ac plane": 9.5, "at 23° from [1−11]": 32}, "electron_density_of_states_mass_mₑ": 4.6, "effective_density_of_conduction_states_at_300_K_per_cm3": 2.5e+20, "conduction_bottom_at": "zone-boundary point k = (0, 0.5, 0)", "distance_to_the_next_conduction_band_of_its_spin_eV": 0.3, "distance_to_the_conduction_bottom_of_the_other_spin_eV": 0.03, "hole_mass_mₑ": 18, "hole_masses_by_direction_mₑ": {"at 14° from [10−1]": 10, "at 24° from [111]": 20, "at 14° from b": 46}, "hole_density_of_states_mass_mₑ": 8.5, "effective_density_of_valence_states_at_300_K_per_cm3": 6.2e+20, "valence_top_at": "zone-boundary point k = (0.5, 0, 0)", "distance_to_the_next_valence_band_of_its_spin_eV": 0.08, "distance_to_the_valence_top_of_the_other_spin_eV": 0.09}, "ground_state": {"method": "r²SCAN+rVV10", "program": "dft", "energy_above_hull_meV_per_atom": 135, "magnetic_order": "ferromagnetic", "kind_of_order_is_decided_in_this_method": false}, "notes_on_the_results": {"notes": ["HSE06 puts the valence top at zone-boundary point k = (0, 0.5, 0), so the holes' masses may differ from these.", "The remaining notes are on the crystal's structure and ground state.", "The magnetic order is undecided, since the lowest states are too close to rank with confidence. The spins lie 7.0 Å or more apart and hardly couple, so they would be paramagnetic at all but the lowest temperatures."], "on_the_method": {"known_error": "We have no test on magnets or on crystals of molecules or on bands as narrow as its electrons' and holes', whose masses depend strongly on the functional, and whose real carriers often hop as small polarons."}}, "run_times": {"this_property": ["r²SCAN+rVV10 single point with band energies, 5 runs (53 atoms, 96 k-points, spin-polarised): from 36 s (bands at 62 k-points) to 70 s (bands at 303 k-points) on 16 vCPUs, summing to 4.8 min.", "BoltzTraP2, band interpolation and Boltzmann transport (53 atoms, 13 bands, 325 irreducible k-points): 6 s on 4 vCPUs (AMD EPYC).", "Together these used 77 vCPU-minutes."]}}